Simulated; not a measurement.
{"formula": "MgCo4B4", "space_group": "P4_2/nmc", "property": "electric field gradients and quadrupole couplings", "method": {"name": "r²SCAN", "program": "dft", "known_error": "In our tests on 74 crystals, 83 quadrupole couplings of various elements lay typically 10% from the measured ones, and within 25% four times in five, though small ones can be far off."}, "notes": ["The gradients are for atoms at rest. Vzz is the tensor's principal value of largest size. A coupling is the size of eQVzz/h, for the isotope's tabulated quadrupole moment Q (Stone, IAEA, INDC(NDS)-0833, 2021).", "The remaining notes are on the crystal's structure and ground state.", "r²SCAN puts the magnetic metals Cr, Fe and Co too low in energy beside many of their compounds, so one that has been made can seem unstable, most of all where that element is among its competing phases."], "caution": "Some of these results are doubtful; see the notes after them.", "values": {"sites": {"Mg": {"Vzz_1e21_V_per_m2": -1.59, "asymmetry": 0.0, "isotope": "25Mg", "quadrupole_coupling_size_MHz": 7.66, "highest_NQR_line_MHz": 2.3}, "Co": {"Vzz_1e21_V_per_m2": -1.35, "asymmetry": 0.42, "isotope": "59Co", "quadrupole_coupling_size_MHz": 13.7, "highest_NQR_line_MHz": 2.88}, "B": {"Vzz_1e21_V_per_m2": -0.63, "asymmetry": 0.71, "Vzz_axis": "at 37° to its shortest bond (to B)", "isotope": "11B", "quadrupole_coupling_size_MHz": 0.622, "highest_NQR_line_MHz": 0.336}}}, "structure": {"origin_choice": 2, "cell": {"a": 4.931, "c": 6.65}, "sites": [["Mg", "2a", 0.75, 0.25, 0.75], ["Co", "8g", 0.25, 0.5054, 0.6069], ["B", "8g", 0.25, 0.0714, 0.9044]], "relaxed_in": "r²SCAN", "starting_structure": "a calculated one from the Alexandria database"}, "ground_state": {"method": "r²SCAN", "program": "dft", "energy_above_hull_meV_per_atom": 48, "magnetic_order": "none"}, "notes_on_the_results": {"notes": ["By Löwdin's projections, B's p orbital along the axis of Vzz holds 0.94 electrons, and the two across it 0.93 each on average. These counts move charge from anions to cations, so they compare only between sites with like neighbours, and to about 0.03 electron. In our tests an imbalance of under 0.2 electron followed the gradient poorly.", "At Mg and Co, a coarser mesh of k-points may change the gradient by up to a quarter, or by 0.04 × 10²¹ V/m² where it is small."]}, "run_times": {"this_property": ["r²SCAN single point with electric field gradients (18 atoms, 1,134 k-points): 13 s on 16 vCPUs (AMD EPYC).", "r²SCAN single point with electric field gradients (18 atoms, 500 k-points): 26 s on 4 vCPUs (AMD EPYC).", "r²SCAN single point (18 atoms, 500 k-points): 38 s on 4 vCPUs (AMD EPYC).", "Together these used 7.7 vCPU-minutes."]}}